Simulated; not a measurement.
{"material": "amorphous Sm₁O₁.₀₉N₀.₂₇ on monolayer MoSe₂", "family": "amorphous insulators on monolayer channels", "design": {"channel": "MoSe2", "host": "Sm", "guest": null, "share": 0.2, "nitrogen": 0.2}, "what": "one periodic stack of partly crystallised Sm₁O₁.₀₉N₀.₂₇ and monolayer MoSe₂, with two interfaces", "formula": "Mo12Sm48H8N14O55Se24", "method": "A stack is periodic, with one perfect trigonal prismatic sheet of 12 formula units between the two faces of a film of the insulator. The film was melted and quenched alone by the learned potential PET-MAD, with every mass set to 25 u, and four hydrogens on each face, which extra anions balance (two H₂O in an oxide). Restraints kept it within 21 Å, the anions apart, and each hydrogen on an anion near its face. That potential, with D3's dispersion, laid the sheet on the film and set the stack's height. Then r²SCAN+rVV10 relaxed its atoms for up to about eight steps at Γ, and r²SCAN at one other k-point lined up the sheet and the film's middle by the potentials at their atoms. The insulator's edges are medians over 6 cells of the glass alone, which PET-MAD quenched and r²SCAN relaxed. They are from PBE0 with 1/ε∞ of exact exchange, in one snapshot of PET-MAD's zero-point and 300 K vibrations. The sheet is cut from the 2H crystal, as r²SCAN+rVV10 relaxes that. Its edges are the free sheet's in HSE06, each moved as spin–orbit coupling moves r²SCAN's. The code is our DFT code, but for the crystal, the spin–orbit shifts and the glass's ε∞, which are VASP's.", "check_against_measurements": {"summary": "This method failed its check, against 20 barriers for holes by photoemission on MoS₂ and WS₂ of one or more layers. A change of insulator was 1.31 eV off (root mean square), where 0.5 was allowed and predicting no change gives 1.28. The values were 1.0 eV off, and the worst, one each of TiO₂ and ZnO, 2.5 eV. Three changes of channel on silica were 0.95 eV off, against 0.57. Six conduction edges by internal photoemission were from 0.4 eV too low to 1.4 eV too high. These figures are from before hydrogen was tethered to the anions in the melt. The channel's gap, which the barrier for electrons subtracts, is unchecked, as are the density, the permittivity and the bonds.", "properties": {}}, "known_limit": "Where our DFT code holds a lanthanide's 4f shell in the core, it uses pslibrary's PAW files with an added f projector. That projector was set by agreement with VASP, so a repeat in VASP isn't wholly independent.", "caveats": ["The barriers rest on the dipoles of the film's faces, which the potential and the assumed amount of hydrogen set, and the standard errors leave that out. The potential feels no long-range field, and nothing keeps a film unpolarised. So a stack's barriers are for the film's middle, between faces whose own can differ by 2 eV. An insulator that is grown on a sheet may meet it quite differently, and its screening of the sheet's gap isn't included.", "A stack has a gap if r²SCAN gives it over 0.3 eV at its one k-point. The others are averaged in, and the mean is unsound if they are the majority.", "The learned potential treated Sm as Y. DFT has Sm with its 4f shell in the core, so the edges leave out any 4f levels.", "By our own rule, a cell is partly crystallised if its cations' strongest Bragg peak is over half a perfect crystal's. Glassy ones have 0.15 to 0.4 of it, and some lie between.", "The hybrid's gaps of these glasses can miss those of real films by about 2 eV either way. Silica's is 9.9 eV against a measured 8.9 (Afanas'ev and Stesmans, 2000).", "The quick quench leaves defects in some films, such as molecules of water, or silicon with under four anions."], "this_stack": {"electron_barrier_ev": null, "hole_barrier_ev": null, "r2scan_gap_at_one_k_point_ev": 0.13}, "mean_of_all_stacks": {"electron_barrier_ev": null, "hole_barrier_ev": null, "percent_with_a_gap": 31.25}, "partly_crystallised": true, "strongest_bragg_peak_of_the_cations": 0.613, "closest_pair_across_without_hydrogen": {"atoms": "Se–N", "angstrom": 2.77}, "hydrogens_on_no_anion": 0, "quench_ps": 14.4, "structure_from_learned_potential": {"lattice_angstrom": [[11.46, 0.0, 0.0], [-5.73, 9.924, 0.0], [0.0, 0.0, 24.51]], "sites_fractional": [["Mo", 0.1356, 0.6732, 0.0588], ["Se", 0.8023, 0.3403, 0.9895], ["Se", 0.802, 0.3398, 0.1251], ["Mo", 0.3037, 0.0097, 0.057], ["Se", 0.9666, 0.6701, 0.9922], ["Se", 0.9676, 0.6738, 0.1251], ["Mo", 0.1359, 0.176, 0.056], ["Se", 0.8034, 0.8426, 0.9891], ["Se", 0.8007, 0.8393, 0.1236], ["Mo", 0.3025, 0.5095, 0.0559], ["Se", 0.9686, 0.1753, 0.9886], ["Se", 0.9678, 0.1735, 0.123], ["Mo", 0.4702, 0.8424, 0.0573], ["Se", 0.1355, 0.5101, 0.9895], ["Se", 0.1361, 0.5056, 0.1254], ["Mo", 0.4719, 0.3422, 0.0548], ["Se", 0.1364, 0.0087, 0.99], ["Se", 0.1354, 0.0102, 0.1242], ["Mo", 0.6354, 0.6743, 0.0553], ["Se", 0.3026, 0.343, 0.9882], ["Se", 0.3064, 0.3432, 0.1217], ["Mo", 0.8017, 0.0075, 0.0566], ["Se", 0.4689, 0.6768, 0.9884], ["Se", 0.4684, 0.6746, 0.1227], ["Mo", 0.6358, 0.1746, 0.0571], ["Se", 0.3012, 0.8396, 0.9915], ["Se", 0.3033, 0.8435, 0.1254], ["Mo", 0.8001, 0.5051, 0.0575], ["Se", 0.4703, 0.1739, 0.9883], ["Se", 0.4695, 0.1766, 0.124], ["Mo", 0.9684, 0.8409, 0.0573], ["Se", 0.6387, 0.5092, 0.9877], ["Se", 0.6343, 0.5082, 0.1231], ["Mo", 0.9693, 0.3417, 0.0568], ["Se", 0.6354, 0.0075, 0.9891], ["Se", 0.6373, 0.0089, 0.1249], ["N", 0.503, 0.9557, 0.582], ["Sm", 0.2683, 0.7574, 0.869], ["O", 0.2922, 0.1329, 0.4734], ["N", 0.9485, 0.4543, 0.5116], ["Sm", 0.9475, 0.4435, 0.4179], ["O", 0.6169, 0.1689, 0.7732], ["O", 0.6612, 0.7665, 0.7986], ["Sm", 0.9171, 0.4208, 0.6499], ["O", 0.2914, 0.7876, 0.2775], ["Sm", 0.3925, 0.7869, 0.6494], ["Sm", 0.3655, 0.9973, 0.522], ["N", 0.1437, 0.8991, 0.5629], ["Sm", 0.3928, 0.2862, 0.7434], ["O", 0.4099, 0.6992, 0.3839], ["N", 0.2312, 0.0237, 0.769], ["Sm", 0.4212, 0.9965, 0.755], ["O", 0.1455, 0.2012, 0.5606], ["O", 0.5924, 0.8024, 0.4935], ["Sm", 0.2241, 0.0727, 0.388], ["O", 0.1913, 0.3284, 0.7811], ["N", 0.1397, 0.2641, 0.2357], ["O", 0.4538, 0.1672, 0.693], ["O", 0.3685, 0.272, 0.85], ["O", 0.7224, 0.3677, 0.6105], ["Sm", 0.5809, 0.156, 0.629], ["O", 0.731, 0.7106, 0.6439], ["Sm", 0.7934, 0.1597, 0.7484], ["O", 0.3201, 0.616, 0.8338], ["Sm", 0.0508, 0.0449, 0.2639], ["O", 0.8859, 0.6977, 0.7651], ["O", 0.9406, 0.3726, 0.7344], ["O", 0.049, 0.3914, 0.867], ["O", 0.4733, 0.4976, 0.7165], ["O", 0.0525, 0.3511, 0.6195], ["Sm", 0.7344, 0.4091, 0.5263], ["O", 0.9875, 0.8392, 0.2346], ["O", 0.8564, 0.6403, 0.5375], ["O", 0.0623, 0.0864, 0.8501], ["O", 0.3012, 0.4885, 0.3062], ["Sm", 0.1756, 0.2971, 0.8652], ["O", 0.5565, 0.6387, 0.2424], ["Sm", 0.7426, 0.0639, 0.2738], ["O", 0.4136, 0.1718, 0.5803], ["Sm", 0.7778, 0.7833, 0.2643], ["N", 0.1813, 0.2328, 0.3579], ["O", 0.6025, 0.1438, 0.2958], ["Sm", 0.5532, 0.5334, 0.6303], ["O", 0.2736, 0.1055, 0.2857], ["Sm", 0.7901, 0.7951, 0.727], ["O", 0.8767, 0.1476, 0.5417], ["O", 0.7806, 0.1644, 0.6568], ["Sm", 0.941, 0.7732, 0.612], ["O", 0.0188, 0.6679, 0.4289], ["N", 0.5615, 0.3775, 0.2565], ["Sm", 0.0884, 0.7777, 0.7284], ["O", 0.0946, 0.8079, 0.8851], ["Sm", 0.825, 0.9548, 0.8404], ["Sm", 0.2524, 0.055, 0.6437], ["O", 0.8156, 0.7463, 0.8772], ["Sm", 0.9237, 0.7734, 0.3865], ["O", 0.7351, 0.7169, 0.4295], ["Sm", 0.3849, 0.0058, 0.2922], ["O", 0.3996, 0.0102, 0.3811], ["O", 0.8469, 0.9835, 0.2289], ["Sm", 0.0513, 0.7142, 0.2725], ["Sm", 0.0665, 0.3441, 0.524], ["N", 0.3994, 0.9711, 0.8506], ["Sm", 0.0687, 0.014, 0.5161], ["O", 0.7204, 0.0307, 0.422], ["Sm", 0.7579, 0.4027, 0.2993], ["O", 0.6271, 0.8582, 0.3098], ["Sm", 0.2424, 0.4416, 0.3988], ["O", 0.875, 0.9034, 0.5608], ["O", 0.7406, 0.3652, 0.3873], ["O", 0.756, 0.4038, 0.8586], ["O", 0.0199, 0.9154, 0.6825], ["O", 0.5741, 0.4846, 0.5406], ["O", 0.125, 0.5385, 0.3644], ["O", 0.5012, 0.8573, 0.7248], ["O", 0.9566, 0.4932, 0.2588], ["O", 0.2823, 0.884, 0.6813], ["Sm", 0.2418, 0.76, 0.3957], ["Sm", 0.4186, 0.698, 0.2924], ["Sm", 0.7165, 0.7103, 0.5168], ["O", 0.1322, 0.8548, 0.3459], ["Sm", 0.3558, 0.3124, 0.5253], ["Sm", 0.4587, 0.6677, 0.7669], ["Sm", 0.0685, 0.3922, 0.2859], ["O", 0.0027, 0.6404, 0.6557], ["N", 0.4007, 0.5948, 0.6079], ["Sm", 0.2374, 0.0298, 0.8558], ["N", 0.8685, 0.011, 0.751], ["Sm", 0.622, 0.1469, 0.397], ["N", 0.2907, 0.4545, 0.488], ["Sm", 0.0664, 0.6826, 0.5152], ["Sm", 0.3299, 0.3239, 0.2819], ["O", 0.0246, 0.9766, 0.4294], ["Sm", 0.0872, 0.0991, 0.7493], ["Sm", 0.954, 0.1248, 0.3875], ["O", 0.1053, 0.6686, 0.804], ["O", 0.7756, 0.1128, 0.845], ["O", 0.8955, 0.9271, 0.3327], ["Sm", 0.1208, 0.4897, 0.7818], ["Sm", 0.9345, 0.119, 0.6191], ["Sm", 0.3861, 0.6665, 0.5192], ["O", 0.84, 0.6348, 0.3115], ["O", 0.2614, 0.5919, 0.7133], ["N", 0.8876, 0.2273, 0.325], ["Sm", 0.6726, 0.0207, 0.5169], ["N", 0.2821, 0.7776, 0.4856], ["N", 0.2308, 0.2258, 0.6814], ["Sm", 0.2444, 0.4275, 0.6632], ["Sm", 0.6381, 0.1846, 0.8589], ["O", 0.6063, 0.1666, 0.4876], ["O", 0.031, 0.3093, 0.4354], ["Sm", 0.8931, 0.6158, 0.8427], ["Sm", 0.6266, 0.8168, 0.4015], ["H", 0.5909, 0.4694, 0.2392], ["H", 0.5296, 0.6061, 0.2057], ["H", 0.5457, 0.315, 0.2239], ["H", 0.1378, 0.274, 0.1947], ["H", 0.7252, 0.7047, 0.8618], ["H", 0.953, 0.3445, 0.8736], ["H", 0.4474, 0.3276, 0.8718], ["H", 0.0599, 0.8192, 0.9193]]}, "structure_after_r2scan": {"lattice_angstrom": [[11.46, 0.0, 0.0], [-5.73, 9.924, 0.0], [0.0, 0.0, 24.51]], "sites_fractional": [["Mo", 0.0832, 0.6723, 0.0606], ["Se", 0.7529, 0.3385, 0.9898], ["Se", 0.7528, 0.3414, 0.1253], ["Mo", 0.2513, 0.0101, 0.0587], ["Se", 0.9186, 0.6717, 0.9916], ["Se", 0.9119, 0.6693, 0.1259], ["Mo", 0.0849, 0.1757, 0.0582], ["Se", 0.753, 0.8448, 0.9903], ["Se", 0.7492, 0.8369, 0.1255], ["Mo", 0.2524, 0.5108, 0.0572], ["Se", 0.9172, 0.1733, 0.9903], ["Se", 0.9184, 0.1769, 0.1259], ["Mo", 0.4208, 0.8433, 0.0606], ["Se", 0.0856, 0.5117, 0.9899], ["Se", 0.0871, 0.5059, 0.1271], ["Mo", 0.4204, 0.3407, 0.0546], ["Se", 0.0841, 0.0087, 0.991], ["Se", 0.0831, 0.0092, 0.126], ["Mo", 0.584, 0.6746, 0.0554], ["Se", 0.2505, 0.3421, 0.9903], ["Se", 0.2571, 0.3443, 0.1236], ["Mo", 0.752, 0.0082, 0.0599], ["Se", 0.4174, 0.6792, 0.9894], ["Se", 0.4192, 0.6734, 0.126], ["Mo", 0.5854, 0.1728, 0.0583], ["Se", 0.2528, 0.8409, 0.9948], ["Se", 0.2509, 0.8438, 0.1278], ["Mo", 0.75, 0.5046, 0.0559], ["Se", 0.4189, 0.1708, 0.9887], ["Se", 0.4191, 0.1771, 0.1252], ["Mo", 0.9173, 0.8398, 0.0583], ["Se", 0.5868, 0.5091, 0.9864], ["Se", 0.584, 0.5068, 0.1212], ["Mo", 0.9206, 0.3425, 0.0577], ["Se", 0.5859, 0.0057, 0.9911], ["Se", 0.587, 0.0101, 0.1287], ["N", 0.5157, 0.9367, 0.578], ["Sm", 0.2639, 0.7464, 0.8812], ["O", 0.3118, 0.1388, 0.4708], ["N", 0.9654, 0.449, 0.5151], ["Sm", 0.9583, 0.433, 0.4156], ["O", 0.6062, 0.1888, 0.7848], ["O", 0.68, 0.7901, 0.8136], ["Sm", 0.9322, 0.4209, 0.6484], ["O", 0.2927, 0.7772, 0.2622], ["Sm", 0.4181, 0.7846, 0.6536], ["Sm", 0.3843, 0.9954, 0.5168], ["N", 0.1595, 0.9013, 0.5599], ["Sm", 0.4646, 0.2953, 0.7517], ["O", 0.421, 0.6899, 0.3737], ["N", 0.25, 0.0249, 0.7767], ["Sm", 0.4322, 0.9846, 0.7618], ["O", 0.1772, 0.1961, 0.5721], ["O", 0.6063, 0.8019, 0.4865], ["Sm", 0.2469, 0.0745, 0.3854], ["O", 0.218, 0.3565, 0.7761], ["N", 0.1356, 0.2495, 0.224], ["O", 0.4854, 0.1508, 0.6932], ["O", 0.4144, 0.2904, 0.8526], ["O", 0.7343, 0.3728, 0.6121], ["Sm", 0.6006, 0.1459, 0.624], ["O", 0.7454, 0.7146, 0.6461], ["Sm", 0.7799, 0.1508, 0.7492], ["O", 0.3178, 0.5908, 0.8484], ["Sm", 0.068, 0.0356, 0.2669], ["O", 0.8917, 0.717, 0.7701], ["O", 0.9269, 0.3684, 0.737], ["O", 0.0461, 0.3706, 0.8672], ["O", 0.5286, 0.523, 0.7315], ["O", 0.0731, 0.3426, 0.6262], ["Sm", 0.7427, 0.402, 0.5242], ["O", 0.9959, 0.8344, 0.2248], ["O", 0.8723, 0.6385, 0.5371], ["O", 0.1024, 0.1244, 0.8533], ["O", 0.3044, 0.4781, 0.2966], ["Sm", 0.2356, 0.353, 0.8639], ["O", 0.5579, 0.6181, 0.2369], ["Sm", 0.7565, 0.0702, 0.2658], ["O", 0.4424, 0.1752, 0.5775], ["Sm", 0.7835, 0.776, 0.2562], ["N", 0.1888, 0.2214, 0.3477], ["O", 0.6145, 0.1524, 0.2874], ["Sm", 0.5747, 0.5209, 0.6372], ["O", 0.2954, 0.1097, 0.2702], ["Sm", 0.7858, 0.8097, 0.7314], ["O", 0.9192, 0.1392, 0.5382], ["O", 0.7988, 0.1584, 0.6546], ["Sm", 0.957, 0.7742, 0.6142], ["O", 0.035, 0.6612, 0.4245], ["N", 0.5744, 0.3716, 0.2424], ["Sm", 0.1015, 0.7898, 0.7347], ["O", 0.0951, 0.8169, 0.8924], ["Sm", 0.86, 0.9911, 0.8491], ["Sm", 0.278, 0.0654, 0.6424], ["O", 0.8345, 0.7749, 0.8886], ["Sm", 0.9311, 0.7616, 0.3829], ["O", 0.7382, 0.6966, 0.4269], ["Sm", 0.3959, 0.9986, 0.2829], ["O", 0.4159, 0.0025, 0.3746], ["O", 0.8713, 0.9908, 0.2216], ["Sm", 0.0619, 0.7064, 0.2628], ["Sm", 0.0941, 0.3491, 0.5275], ["N", 0.4081, 0.9601, 0.8613], ["Sm", 0.0793, 0.019, 0.515], ["O", 0.739, 0.0256, 0.42], ["Sm", 0.7628, 0.3968, 0.2957], ["O", 0.6316, 0.8627, 0.2981], ["Sm", 0.2647, 0.4387, 0.3942], ["O", 0.881, 0.8987, 0.5617], ["O", 0.7451, 0.3676, 0.3875], ["O", 0.7147, 0.4189, 0.8679], ["O", 0.0406, 0.9431, 0.6808], ["O", 0.5939, 0.4838, 0.5437], ["O", 0.1348, 0.5306, 0.358], ["O", 0.5466, 0.8692, 0.729], ["O", 0.9571, 0.48, 0.2493], ["O", 0.2979, 0.8811, 0.6848], ["Sm", 0.2585, 0.7573, 0.39], ["Sm", 0.4234, 0.6912, 0.2803], ["Sm", 0.7231, 0.7022, 0.5176], ["O", 0.1453, 0.8606, 0.3355], ["Sm", 0.3787, 0.3164, 0.5274], ["Sm", 0.4728, 0.6624, 0.7794], ["Sm", 0.0741, 0.3861, 0.2813], ["O", 0.0165, 0.6419, 0.6632], ["N", 0.4207, 0.5876, 0.6132], ["Sm", 0.2546, 0.0431, 0.8652], ["N", 0.8922, 0.0339, 0.7576], ["Sm", 0.6401, 0.1431, 0.3929], ["N", 0.317, 0.4603, 0.486], ["Sm", 0.0835, 0.6835, 0.5135], ["Sm", 0.3442, 0.3256, 0.2638], ["O", 0.0417, 0.9715, 0.4248], ["Sm", 0.1229, 0.1234, 0.7533], ["Sm", 0.9649, 0.1189, 0.3873], ["O", 0.1079, 0.672, 0.8125], ["O", 0.7891, 0.14, 0.8501], ["O", 0.8829, 0.9109, 0.3308], ["Sm", 0.1131, 0.4884, 0.7828], ["Sm", 0.9569, 0.1059, 0.6239], ["Sm", 0.405, 0.6735, 0.5215], ["O", 0.8481, 0.6329, 0.3039], ["O", 0.2846, 0.6091, 0.7225], ["N", 0.8868, 0.2284, 0.327], ["Sm", 0.703, 0.018, 0.5156], ["N", 0.3006, 0.7774, 0.4799], ["N", 0.2994, 0.2498, 0.689], ["Sm", 0.2668, 0.4271, 0.6735], ["Sm", 0.6358, 0.1945, 0.8711], ["O", 0.6315, 0.1656, 0.4871], ["O", 0.0561, 0.3084, 0.4351], ["Sm", 0.8862, 0.6259, 0.8489], ["Sm", 0.6423, 0.8089, 0.3936], ["H", 0.6173, 0.4476, 0.2148], ["H", 0.5407, 0.5763, 0.2017], ["H", 0.5608, 0.2871, 0.2227], ["H", 0.0526, 0.1928, 0.1998], ["H", 0.7485, 0.747, 0.8692], ["H", 0.9546, 0.2927, 0.8655], ["H", 0.5076, 0.3502, 0.8651], ["H", 0.0397, 0.8333, 0.9175]]}, "definitions": "The barrier for holes is the channel's valence edge less the insulator's, and that for electrons is the insulator's conduction edge less the channel's. By our own rule, the glass's valence edge passes over one filled level for every 20 anions, which in oxides usually puts it 0.2 to 0.7 eV under the highest, and with nitrogen can put it further. Its conduction edge passes over up to as many empty levels that are spread over fewer than ten atoms.", "notes_on_the_results": {"why_null": "Most of this design's stacks have no gap, so charge can cross their interfaces and pin the line-up. The mean barriers are left null, as are those of each stack with no gap."}, "run_times": ["r²SCAN and HSE06 on the channel in our DFT code, 2 runs (3 to 12 atoms): 10 to 58 s each on 16 vCPUs (AMD EPYC).", "melt, quench and vibrations of the glass with PET-MAD, 6 runs (97 atoms): 1,543 to 2,017 s each on 4 vCPUs (AMD EPYC).", "r²SCAN relaxation of the glass in our DFT code, 6 runs (97 atoms): 235 to 1,047 s each on 16 vCPUs (AMD EPYC, Intel Xeon).", "levels of the glass in our DFT code, once with HSE06 and twice with dielectric-dependent PBE0, 6 runs (97 atoms): 273 to 784 s each on 16 vCPUs (AMD EPYC, Intel Xeon).", "melt and quench of the film with PET-MAD, 16 runs (125 atoms): 688 to 2,457 s each on 4 vCPUs (AMD EPYC, Intel Xeon).", "relaxation of the sheet on the film with PET-MAD and D3, 16 runs (161 atoms): 268 to 718 s each on 4 vCPUs (AMD EPYC).", "r²SCAN+rVV10 relaxation of the stack in our DFT code, 16 runs (161 atoms): 120 to 409 s each on 16 vCPUs (AMD EPYC, Intel Xeon)."]}